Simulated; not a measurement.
{"formula": "BaZnF4", "space_group": "Cmc2_1", "property": "relaxed structure and ground state", "method": {"name": "PBEsol", "program": "dft", "in_general": "The crystal is relaxed with density functional theory in a plane-wave PAW code, using PBEsol, a GGA functional, with spin. DFT starts from a learned potential's guess (PET-MAD or PET-OMat) where that lies near the starting structure, and from the starting structure too where the guess goes far. A few collinear magnetic orders are tried wherever a moment survives, and the relaxation keeps the starting symmetry unless such an order lowers it. All this is at 0 K, for perfectly ordered crystals, without zero-point energy, spin–orbit coupling, a Hubbard U or long-range dispersion forces."}, "values": {"volume_Å3_per_atom": 14.75, "density_g_per_cm3": 5.23, "formation_energy_eV_per_atom": -3.113, "band_gap_eV": 4.61, "least_direct_gap_eV": 4.69, "magnetic_order": "none"}, "structure": {"cell": {"a": 4.171, "b": 14.568, "c": 5.824}, "sites": [["Ba", "4a", 0, 0.1491, 0], ["Zn", "4a", 0, 0.4136, 0.0431], ["F", "4a", 0, 0.0779, 0.5604], ["F", "4a", 0, 0.3007, 0.241], ["F", "4a", 0, 0.3334, 0.7701], ["F", "4a", 0, 0.4687, 0.3755]], "relaxed_in": "PBEsol", "starting_structure": "a measured one from the Crystallography Open Database", "before_relaxation": {"space_group": "Cmc2_1", "cell": {"a": 4.204, "b": 14.573, "c": 5.848}, "sites": [["Ba", "4a", 0, 0.1474, 0], ["Zn", "4a", 0, 0.413, 0.037], ["F", "4a", 0, 0.0807, 0.5455], ["F", "4a", 0, 0.3022, 0.2374], ["F", "4a", 0, 0.3336, 0.7662], ["F", "4a", 0, 0.4712, 0.3626]]}}, "measured": ["Measured at 290 K: a = 4.204 Å, b = 14.573 Å and c = 5.848 Å (Posse et al., Acta Crystallographica B, 2009; COD 2104455). The relaxed volume is 1.2% smaller. In the measured cell, the relaxed fractional coordinates put every atom within 0.07 Å of its measured place."], "notes_on_the_results": {"notes": ["Relaxed BaZnF₄: space group Cmc2_1, 12 atoms in the primitive cell, 14.75 Å³ per atom, 5.23 g/cm³", "Neighbours: Ba has 11 F at 2.62 to 3.42 Å [2 more F at 4.00 Å]. Zn has 6 F at 1.97 to 2.10 Å [ZnF₆ octahedron, angles 77 to 97°]. F1 has 2 Zn at 2.09 Å (171° apart) and 3 Ba (1 at 2.76, 1 at 3.32 and 1 at 3.42 Å). F2 has 1 Zn at 2.01 Å and 3 Ba (1 at 2.62 and 2 at 2.68 Å). F3 has 1 Zn at 1.97 Å and 3 Ba (2 at 2.62 and 1 at 3.00 Å). F4 has 2 Zn at 1.97 and 2.10 Å (142° apart) and 2 Ba at 2.80 Å. The shortest Ba–Zn distance is 3.50 Å and Zn–Zn 3.85 Å.", "Formation energy: −3.113 eV per atom, from bcc Ba (space group Im-3m), hcp Zn (space group P6_3/mmc) and F₂ molecules.", "Magnetism: no moments survive from a start with parallel spins.", "Band gap (PBEsol): 4.61 eV, indirect, from a point near k = (0.5, 0.08, 0.25) to Γ. The least direct gap is 4.69 eV, at Γ. Here k is in the reciprocal axes of the conventional cell."]}, "run_times": {"this_calculation": ["PBEsol single point, 2 runs (12 atoms): 7 s (216 k-points) and 27 s (48 k-points, spin-polarised) on 4 vCPUs.", "PBEsol relaxation (12 atoms, 48 k-points, 8 steps): 23 s on 4 vCPUs (AMD EPYC).", "PBEsol single point with band energies, 2 runs (12 atoms, 48 k-points): 5 s (bands at 19 k-points) and 12 s (bands at 83 k-points) on 4 vCPUs (AMD EPYC).", "Together these used 4.9 vCPU-minutes."]}}